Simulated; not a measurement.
{"formula": "Sc8CO3N3", "space_group": "R-3m", "property": "electric field gradients and quadrupole couplings", "method": {"name": "r²SCAN", "program": "dft", "known_error": "In our tests on 74 crystals, 83 quadrupole couplings of various elements lay typically 10% from the measured ones, and within 25% four times in five, though small ones can be far off."}, "notes": ["The gradients are for atoms at rest. Vzz is the tensor's principal value of largest size. A coupling is the size of eQVzz/h, for the isotope's tabulated quadrupole moment Q (Stone, IAEA, INDC(NDS)-0833, 2021). A site's number counts its element's sites in the structure's order."], "caution": "Some of these results are doubtful; see the notes after them.", "values": {"sites": {"Sc1": {"Vzz_1e21_V_per_m2": 0.48, "asymmetry": 0.0, "Vzz_axis": "along c", "isotope": "45Sc", "quadrupole_coupling_size_MHz": 2.55, "highest_NQR_line_MHz": 0.547}, "Sc2": {"Vzz_1e21_V_per_m2": -1.63, "asymmetry": 0.14, "Vzz_axis": "towards a neighbouring C", "isotope": "45Sc", "quadrupole_coupling_size_MHz": 8.69, "highest_NQR_line_MHz": 1.86}, "C": {"Vzz_1e21_V_per_m2": -0.09, "asymmetry": 0.0}, "O": {"Vzz_1e21_V_per_m2": -0.94, "asymmetry": 0.96, "isotope": "17O", "quadrupole_coupling_size_MHz": 0.584, "highest_NQR_line_MHz": 0.155}, "N": {"Vzz_1e21_V_per_m2": -0.68, "asymmetry": 0.86, "isotope": "14N", "quadrupole_coupling_size_MHz": 0.335, "highest_NQR_line_MHz": 0.323}}}, "structure": {"cell": {"a": 6.368, "c": 15.657}, "sites": [["Sc", "6c", 0, 0, 0.2446], ["Sc", "18h", 0.1614, 0.8386, 0.0828], ["C", "3a", 0, 0, 0], ["O", "9e", 0.5, 0, 0], ["N", "9d", 0.5, 0, 0.5]], "relaxed_in": "r²SCAN", "starting_structure": "a calculated one from the Alexandria database"}, "ground_state": {"method": "r²SCAN", "program": "dft", "energy_above_hull_meV_per_atom": 15, "magnetic_order": "none"}, "notes_on_the_results": {"notes": ["At C, O and N, a coarser mesh of k-points may change the gradient by up to a quarter, or by 0.04 × 10²¹ V/m² where it is small.", "Where the asymmetry is near 1, Vzz's sign and axis say little."]}, "run_times": {"this_property": ["r²SCAN single point with electric field gradients (15 atoms, 1,024 k-points): 9 s on 16 vCPUs (AMD EPYC).", "r²SCAN single point with electric field gradients (15 atoms, 8×8×8 k-mesh): 18 s on 4 vCPUs (AMD EPYC).", "Together these used 3.6 vCPU-minutes."]}}